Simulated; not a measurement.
{"material": "amorphous W₆₇Ni₃₃", "nominal_atomic_percent": {"Ni": 33.0, "W": 67.0}, "how_its_cells_were_made": "The learned potential PET-MAD-S 1.6 cooled 6 melts of about 100 atoms (starting temperature 2500 to 2800 K) at 20 to 22 K/ps, with its pressure corrected to DFT's, to 45% of their starting temperature, and then to 300 K in a few ps. VASP, in r²SCAN at one k-point, without spin, then relaxed each glass's atoms and volume at 0 K. So fast a quench leaves more disorder than a real glass has, and the composition may really crystallise or unmix.", "cell": "Number 2 of 6. One cell's values scatter about the glass's.", "atoms_in_the_cell": {"Ni": 33, "W": 67}, "structure": {"method": "A learned potential's quench, relaxed in r²SCAN by VASP.", "cubic_cell_side_angstrom": 11.281, "positions_angstrom": {"Ni": [[7.31, 6.12, 7.33], [9.39, 2.56, 10.53], [10.91, 1.16, 0.81], [4.21, 2.42, 11.23], [9.84, 3.8, 8.34], [4.98, 7.43, 7.21], [5.37, 9.71, 7.63], [9.17, 0.01, 10.54], [8.37, 2.82, 3.24], [0.2, 1.81, 9.82], [10.16, 6.02, 0.95], [3.6, 4.43, 1.61], [4.99, 0.29, 6.07], [5.96, 8.95, 5.32], [2.47, 6.49, 3.01], [5.92, 7.51, 0.26], [3.58, 0.27, 1.37], [6.98, 10.86, 1.97], [7.06, 10.97, 9.26], [1.62, 4.14, 3.16], [4.77, 6.29, 2.72], [0.94, 1.88, 2.95], [6.95, 6.22, 1.95], [5.55, 0.17, 11.2], [3.78, 4.56, 4.35], [0.63, 6.83, 10.53], [1.69, 7.97, 4.64], [4.84, 9.54, 1.12], [1.13, 9.75, 6.19], [9.34, 7.5, 4.58], [4.19, 2.57, 6.98], [2.3, 7.58, 6.89], [7.66, 3.87, 5.36]], "W": [[8.92, 7.75, 2.21], [9.95, 0.85, 3.36], [3.51, 2.32, 2.77], [11.02, 7.63, 6.33], [0.2, 0.1, 8.02], [0.43, 0.86, 5.31], [5.16, 10.95, 3.52], [8.81, 5.23, 3.31], [5.96, 2.0, 1.87], [2.44, 9.18, 11.21], [7.64, 4.41, 9.12], [5.39, 6.16, 9.28], [7.39, 9.54, 0.04], [9.05, 1.3, 8.42], [2.39, 2.77, 8.9], [8.07, 9.68, 3.93], [1.27, 5.39, 1.17], [5.61, 4.7, 0.26], [9.33, 2.04, 6.04], [6.84, 2.1, 10.35], [0.25, 10.38, 10.59], [6.12, 4.29, 3.25], [5.18, 2.36, 4.79], [2.69, 0.13, 4.16], [9.81, 8.31, 10.82], [2.58, 0.74, 6.99], [6.05, 8.38, 2.81], [11.12, 9.35, 3.77], [3.23, 5.03, 7.29], [10.56, 3.51, 1.72], [1.43, 5.5, 5.43], [0.8, 5.55, 8.19], [4.1, 6.87, 5.0], [8.07, 4.03, 0.88], [9.69, 10.14, 1.55], [11.21, 6.25, 3.46], [11.12, 4.36, 10.4], [3.59, 9.41, 5.71], [2.85, 4.88, 10.36], [1.21, 10.91, 1.93], [5.63, 4.7, 6.4], [4.75, 0.83, 8.8], [8.43, 1.37, 1.23], [0.68, 8.11, 1.57], [5.04, 3.55, 9.04], [7.95, 6.33, 10.89], [9.79, 10.48, 5.85], [9.64, 6.63, 8.65], [4.88, 9.25, 9.95], [7.35, 0.91, 4.47], [9.66, 5.34, 6.22], [2.76, 9.88, 8.35], [7.32, 10.82, 6.77], [8.11, 8.21, 6.48], [1.77, 2.7, 0.59], [10.81, 3.57, 4.4], [2.97, 7.27, 9.2], [0.5, 3.12, 7.06], [6.75, 2.1, 7.18], [3.55, 6.98, 0.64], [2.26, 2.79, 5.2], [3.08, 9.02, 2.79], [2.54, 0.48, 10.27], [9.42, 9.64, 8.43], [0.53, 8.48, 8.67], [6.83, 6.51, 4.69], [7.28, 8.15, 9.02]]}}, "density": {"method": "The volume that VASP's r²SCAN gave after the learned potential's quench.", "known_error": "Against 31 measured amorphous metals it was 3% high on average, and its root-mean-square error in a change was 9%.", "g_per_cm3": 16.5}, "resistivity": {"method": "Calculated by the Kubo–Greenwood formula, in r²SCAN without spin, by our plane-wave PAW DFT code, at 500 eV on a shifted 3×3×3 mesh. The formula's delta function is broadened to a half-width of 0.1 eV at 1/e of its height. The conductivity is averaged over the axes. The structure is VASP's relaxed one, with no thermal motion, so the temperature enters only by the Fermi function. Spin–orbit coupling, localisation beyond the cell, and a real sample's impurities, voids and surfaces are left out.", "known_error": "It narrowly missed our bar on 93 measured amorphous metals with under 40% of Mn, Fe and Co. It was about 10% low on average, and the root-mean-square error of the logarithm was 26% (32% among films), against 53% for one constant. By a split made afterwards, the 71 that are based on transition metals give 21% against 28%, with 83% of clearly different pairs in the right order, where our bar is 85%. All ten that measure over 300 µΩ cm came out at 0.4 to 0.7 of that. Only one of the 93 held nitrogen, and none was a boride or phosphide of an early transition metal.", "cautions": ["Some of these results are doubtful; see the notes after them."], "at_300_k_microohm_cm": 138.0, "at_other_broadenings_microohm_cm": {"0.05 eV": 143.0, "0.2 eV": 132.0, "0.4 eV": 129.0}, "notes_on_the_results": {"cautions": ["In this cell, the program found no broadening at which the conductivity is level at 300 K.", "Among the checked alloys that were calculated at 100 to 200 µΩ cm, one constant did as well as this method (22%), so a small difference from another such alloy may not be real."]}}, "density_of_states": {"method": "Our sums over the same levels, in r²SCAN without spin, by our plane-wave PAW DFT code, each broadened by exp(−x²/s²) with s = 0.15 eV, and counting both spins.", "known_error": "It wasn't checked against measurements. A measured Sommerfeld coefficient is larger than the bare one, by the electrons' coupling to vibrations and spins.", "at_the_fermi_level_per_ev_and_atom": 0.77}, "run_times": ["r²SCAN ground state and Kubo–Greenwood sums in our DFT code (100 atoms): 254 s on 16 vCPUs (AMD EPYC)."]}